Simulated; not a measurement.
{"molecule": "WHF4", "what": "The cross section and rate for the ionisation of tetrafluorohydridotungsten by electrons, with its polarisability, in the gas", "formula": "HF4W", "about": "Each species is calculated as one molecule in vacuum, in its lowest form found. Molecules are chosen to fill series, and some have never been made.", "series": ["The ions of MHF4, in the gas", "The ions of WF4X, in the gas", "The ions of WHₙF4, in the gas", "The ions of WH₅₋ₙFₙ, in the gas", "The ions of WHFₙ, in the gas"], "method": {"structure": "The lowest form found of the neutral, a doublet, from starts that the learned potential OrbMol-v2 proposed. It was relaxed in ωB97X-D3(BJ), in PySCF.", "cross_section": "The binary-encounter-Bethe (BEB) model of Kim and Rudd (Phys. Rev. A 50, 3954), a formula with no fitted constant, on the binding and kinetic energies of Hartree–Fock orbitals from PySCF 2.15.1. Those are in def2-TZVP. The level with the largest share (100%) of the orbital that ωB97X-D3(BJ)'s ion lacks is moved to ωB97M-V's vertical ionisation energy, as is any that lies above that, and the others keep Hartree–Fock's energies, which are often too deep. The rates depend strongly on those levels, so they're rougher than the peak. It's the total over all the ions that a collision gives, but leaves out excitation followed by autoionisation. Orbitals of like energies are listed together. Atoms beyond Ne have that basis uncontracted, and SBKJC core potentials, after Huo and Kim (Chem. Phys. Lett. 319, 576). Ionisation from those cores is left out.", "on_G₀W₀'s_levels": "The same sum, on ωB97X-D3(BJ)'s orbitals in that basis, with their binding energies from PySCF's G₀W₀ (density-fitted, by analytic continuation), and with no level moved. Each estimates a band of the photoelectron spectrum, without spin–orbit coupling, though beyond about 20 eV a real band often breaks up into satellites. Levels that DFT puts deeper than 40 eV only keep DFT's energies, and are marked so. A level's make-up is Löwdin's, in the free atoms' orbitals. Each spin has levels of its own, which only roughly stand for the ion's multiplets.", "dipole_and_polarisability": "ωB97M-V without its VV10 term, in PySCF, with all electrons in x2c-TZVPPall and diffuse functions. The polarisability is the electronic part alone, from the dipole in small static fields."}, "checks_against_measurements": ["On 1 measured peak cross section of a transition metal's compound, BEB on Hartree–Fock's levels is off by 0.30 Å² (2.0%), but that is too few to judge. BEB on G₀W₀'s levels is off by 9.7%.", "The rates, and the cross sections away from the peak, aren't checked.", "On 23 measured first photoelectron bands of transition metals' compounds (mostly closed shells), G₀W₀ is off by a mean of 0.25 eV (2.6%) and at most 0.7 eV, which passes the limit of 5% that was set beforehand. Their deeper levels aren't checked.", "On 16 measured polarisabilities (of hydrides, halides, three metallocenes and OsO4), ωB97M-V is off by a mean of 0.31 Å³ (3.6%), which passes the limit of 6% that was set beforehand, as do its trends. It had no case like this one, so this counts as unchecked."], "vertical_ionisation_energy_eV": {"ωB97M-V": 9.69, "PBE0-D3(BJ)": 9.56, "r²SCAN-D4": 9.25, "B2GP-PLYP-D3(BJ)": 9.46, "CCSD(T)": 9.52}, "Hartree–Fock_orbitals_[binding_eV,kinetic_eV,electrons]": [[12.3, 69.9, 1, "moved to the ionisation energy"], [15.3, 30.4, 2], [17.2, 87.6, 4], [17.3, 80.0, 3], [17.5, 78.0, 1], [18.2, 81.9, 1], [18.9, 83.9, 2], [19.2, 81.9, 4], [20.0, 77.1, 5], [20.5, 72.9, 2], [21.5, 79.4, 2], [41.8, 108.2, 2], [43.0, 105.3, 3], [43.5, 108.7, 1], [44.5, 104.7, 2], [57.4, 50.7, 2], [59.7, 50.4, 4], [99.2, 36.9, 2], [716.2, 1013.4, 8]], "BEB_cross_section_Å²": {"10 eV": 0.0125, "12 eV": 0.0988, "15 eV": 0.221, "20 eV": 0.873, "30 eV": 3.27, "50 eV": 5.88, "70 eV": 7.04, "100 eV": 7.63, "200 eV": 7.1, "500 eV": 4.74, "1000 eV": 3.03}, "its_peak": {"eV": 116, "Å²": 7.69}, "BEB_rate_coefficient_for_Maxwellian_electrons_m³_per_s": {"kT = 2 eV": {"value": 5e-17, "with_the_methods'_highest_and_lowest_ionisation_energies": [5e-17, 6.4e-17]}, "kT = 3 eV": {"value": 4.7e-16, "with_the_methods'_highest_and_lowest_ionisation_energies": [4.7e-16, 5.3e-16]}, "kT = 5 eV": {"value": 4.1e-15, "with_the_methods'_highest_and_lowest_ionisation_energies": [4.1e-15, 4.4e-15]}, "kT = 10 eV": {"value": 3.1e-14, "with_the_methods'_highest_and_lowest_ionisation_energies": [3.1e-14, 3.2e-14]}}, "on_G₀W₀'s_levels": {"G₀W₀_levels_[binding_eV,kinetic_eV,electrons,make-up]": [[9.4, 69.9, 1, "68% W 5d, 28% F 2p"], [13.9, 50.0, 1, "39% F 2p, 32% H 1s"], [14.1, 39.5, 1, "42% H 1s, 24% W 5d"], [14.8, 88.0, 3, "98% F 2p"], [14.9, 60.1, 1, "65% F 2p, 22% H 1s"], [15.1, 85.8, 4, "96% F 2p"], [15.5, 74.3, 1, "84% F 2p"], [15.9, 80.9, 1, "89% F 2p"], [16.8, 83.2, 5, "94% F 2p"], [17.2, 76.3, 2, "82% F 2p"], [17.6, 78.6, 3, "81% F 2p"], [17.9, 70.1, 2, "78% F 2p, 22% W 5d"], [18.8, 80.1, 2, "80% F 2p"], [36.1, 108.1, 3, "93% F 2s"], [37.1, 108.5, 3, "91% F 2s"], [38.2, 105.7, 2, "86% F 2s"], [52.2, 50.3, 3, "97% W 5p", "DFT's"], [53.3, 50.0, 3, "95% W 5p", "DFT's"], [88.4, 37.3, 2, "98% W 5s", "DFT's"], [674.5, 1012.9, 8, "100% F 1s", "DFT's"]], "BEB_cross_section_Å²": {"10 eV": 0.0271, "12 eV": 0.12, "15 eV": 0.303, "20 eV": 1.74, "30 eV": 4.64, "50 eV": 7.59, "70 eV": 8.83, "100 eV": 9.39, "200 eV": 8.52, "500 eV": 5.59, "1000 eV": 3.55}, "its_peak": {"eV": 108, "Å²": 9.4}, "BEB_rate_coefficient_for_Maxwellian_electrons_m³_per_s": {"kT = 2 eV": 7.6e-17, "kT = 3 eV": 7.5e-16, "kT = 5 eV": 6.5e-15, "kT = 10 eV": 4.4e-14}, "agreement": "Its first level, at 9.38 eV, is 3% below ωB97M-V's vertical ionisation energy without its spin–orbit shift. Its peak is 22% above that on Hartree–Fock's levels, and its rate at kT = 3 eV is 62% above theirs."}, "in_ωB97M-V": {"dipole_moment_D": 0.24, "mean_polarisability_Å³": 6.3}, "atoms_in_ωB97X-D3(BJ)_Å": "W 0.000 0.000 0.000; H -0.902 -0.475 -1.327; F -0.688 -1.441 1.016; F 1.616 -0.835 -0.067; F 0.715 1.452 -0.982; F -0.991 1.162 0.990", "run_times": ["ωB97X-D3(BJ) relaxations of a neutral species, with its vibrations, and its single points in four functionals and with spin–orbit coupling, and its ions at that structure, its Hartree–Fock orbitals and its dipole in small fields, in PySCF (6 atoms): 838 s on 4 vCPUs (AMD EPYC).", "ωB97X-D3(BJ) single points of a neutral and its cation, with the neutral's Hartree–Fock orbitals and G0W0 levels, in PySCF (6 atoms): 50 s on 4 vCPUs (Intel Xeon)."]}